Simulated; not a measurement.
{"formula": "Cs3NaMo2O8", "space_group": "P-3m1", "property": "orbital make-up of the electronic states", "method": {"name": "r²SCAN, with Löwdin's projections of the states", "program": "our DFT code", "known_error": "In our tests on 61 crystals, our DFT code and VASP agreed within 0.05 eV on a centre and 1 point on a share nine times in ten, but another choice of orbitals often changes a share by 10 to 60% of itself, and typically moves a centre by 0.1 eV, or by 0.3 for an early metal's d and 0.7 for a metal's p."}, "notes": ["Our DFT code projects the states on free atoms' orbitals, made orthogonal by Löwdin's method, and our own script averages over energy, so counts and shares are approximate.", "A shell's centre is the mean energy of the middle 80% of its filled states, over all its element's atoms, and its marks are the means around their 10% and 90% points. Its count includes its share of the bonds, so a formally empty shell has one too.", "What a shell has below the lowest energy that is counted, as in the 2s bands of N, O and F, is left out, so its count can be short.", "Energies are from the valence-band top, and states are counted down to −12 eV, or −17 for Cs 5p. A shell may have gaps between its marks, so its centre is a mean and needn't be a level. Weight in a distant band can pull a mark far out, and the centre too.", "The shares of the highest filled and the lowest empty state are means over any states that are degenerate with them. Those within 0.3 eV can differ, since a flatter band nearby can outweigh that state.", "The rest of the states lies in shells that aren't named, such as most elements' outer s, or in no orbital, as between the atoms. Most metals' empty p shells aren't projected on, so their neighbours' counts and shares take in part of that weight.", "The empty d shell of Cs isn't projected on, so the other atoms' shares take in part of that weight.", "These states are calculated without spin–orbit coupling, which would split Cs 5p.", "The remaining notes are on the crystal's structure and ground state.", "In a wide-gap oxide of Ti, V, Nb, Ta, Mo or W, the gap in r²SCAN is typically 0 to 15% below the measured edge of absorption, by our tests."], "values": {"filled_shells": {"Cs 5p": {"electrons_per_atom": 5.9, "centre_eV": -5.75, "lower_mark_eV": -6.0, "upper_mark_eV": -4.7}, "Mo 4d": {"electrons_per_atom": 3.5, "centre_eV": -2.9, "lower_mark_eV": -3.7, "upper_mark_eV": -2.6}, "O 2p": {"electrons_per_atom": 4.9, "centre_eV": -1.24, "lower_mark_eV": -3.1, "upper_mark_eV": -0.2}}, "shares_within_0.3_eV_of_the_valence_band_top_percent": {"O 2p": 98, "the rest": 2}, "shares_within_0.3_eV_of_the_conduction_band_bottom_percent": {"Mo 4d": 53, "O 2p": 37, "the rest": 9}, "shares_of_the_highest_filled_state_percent": {"O 2p": 97, "the rest": 3}, "shares_of_the_lowest_empty_state_percent": {"Mo 4d": 52, "O 2p": 33, "the rest": 15}}, "structure": {"cell": {"a": 6.336, "c": 8.24}, "sites": [["Cs", "1a", 0, 0, 0], ["Cs", "2d", "1/3", "2/3", 0.3304], ["Na", "1b", 0, 0, 0.5], ["Mo", "2d", "1/3", "2/3", 0.7642], ["O", "2d", "1/3", "2/3", 0.977], ["O", "6i", 0.1815, 0.8185, 0.6889]], "relaxed_in": "r²SCAN", "starting_structure": "a calculated one from the Open Quantum Materials Database"}, "ground_state": {"method": "r²SCAN", "program": "our DFT code", "energy_above_hull_meV_per_atom": 4, "magnetic_order": "none"}, "notes_on_the_results": {"notes": ["The highest energy at which Cs 5p holds most of the states is −5.43 eV, and the next band begins 2.15 eV above that."]}, "run_times": {"this_property": ["Our DFT code, r²SCAN single point with density of states (14 atoms, 75 k-points, 700-point k-mesh for the density of states): 15 s on 16 vCPUs (AMD EPYC)."]}}